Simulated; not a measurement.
{"what": "The least recoil energy that knocks F off a surface, as in sputtering and in the ion step of plasma atomic layer etching", "surface": "a rearranged form of amorphous Al₂O₃ with F", "kick": "It's given to the F atom, along the outward normal.", "series": "Other records change the material, its ending, the modifier, its coverage, the kicked atoms or the angle.", "method": "Born–Oppenheimer molecular dynamics in plane-wave PAW DFT, with r²SCAN in VASP, a cutoff of 400 eV and no dipole correction. It has Γ alone, Gaussian smearing of 0.08 eV, whose free energy it follows, and the PAW files Al, F, H and O.", "search": "The kicked atoms are given one common velocity, and the rest start still, at 0 K. Velocity Verlet moves them on VASP's forces, with no thermostat and a time step that keeps each move under about 0.1 Å. As bonds stretch, the electrons are solved again from spin-polarised starts, and a lower state is taken. A trial near the threshold then goes back to about where that state became the lower. The energy that it still gains is added to the outward motion of the kicked atoms and their ligands. A trial ends once the leading atom has turned back, or has come clear, with whatever it carries, by 2.5 Å more than the covalent radii's sum and at least 4 Å, or by 0.8 Å less once it's over the whole slab and pulled by under 0.2 eV/Å. One that does neither in 1.6 ps or 700 steps, or that nears the slab's next image, counts as not leaving. One that is clear counts as leaving if it has energy to spare. That is its kinetic energy along the normal, less the binding that remains and the numerical drift of the total energy, of which a hot molecule, or one with atoms that weren't kicked, is charged only its rise's share. The binding comes from the slab and the fragment calculated apart, each neutral and as it stands. Kicks are tried until one that takes it off and one that doesn't lie within 6%. That assumes that a stronger kick never does less, which can fail where the atom runs into others or can take them with it. Where that seemed likely, a weaker kick was tried too.", "limits": "This is one site and one direction, and counts only the first flight. What leaves is taken to be neutral, and the electrons stay in their lowest state that was found. Their total spin is free to change, which a real flight may be too quick for, and would then cost more. There are no vibrations, which would spread the threshold, and no spin–orbit coupling, which would lower it for a heavy open-shell atom. It isn't the ion energy at which sputtering begins, since an ion passes on only part of its energy, and that has to be turned outwards.", "check_against_measurements": "Three thresholds in r²SCAN were checked against electron-beam damage. A threshold's largest part is the energy to free an atom, which was checked by 24 elements' cohesive energies, without zero-point or spin–orbit terms. In r²SCAN those are a mean of 0.36 eV (6%) off, and the differences between elements 0.51 eV (25%), of which 94% have the right sign. The three thresholds meet the marks that were set beforehand, and those differences miss theirs, of 20%. Neither check has a surface of this sort, so it's unchecked.", "slab": "Al₃₆F₈H₆O₅₃, over 111 Å². The slab was cut from a glass that the learned potential PET-MAD-S 1.6 quenched from the melt, and that r²SCAN+rVV10 relaxed to zero stress. Its lower part is held, and carries three split water molecules. That potential placed the water, and annealed the slab, and r²SCAN+rVV10 then chose among several forms. The top's F atoms took the places of the hydroxyls from four split water molecules. This is one patch of 1.1 nm² of one glass, whose sites differ from each other and from other patches'. All that, and any count in its name, describes the surface as it was first made. A further search with nothing added, on learned potentials and then in DFT, found a rearranged form, which is the start here. Its energy against the first, in eV a cell, is -1.16 in r²SCAN+rVV10, -1.45 in RPBE and -1.20 in rev-vdW-DF2. Back bonds broken: 5 Al–O and 3 Al–F. New ones: 3 Al–F and 3 Al–O. Some F has gone into the slab, down to 3.6 Å under its top cation. A real surface needn't have this form. Its lattice is r²SCAN+rVV10's, from our DFT code. Its free atoms were relaxed in r²SCAN in VASP, to a largest force of 0.04 eV/Å.", "threshold_in_r²SCAN": {"eV": 8.35, "between_eV": [8.029, 8.471], "found": "where the spare energy vanishes, by interpolation", "the_F_leaves_just_above_it_as": "F", "ratio_to_the_frozen_removal_energy": 1.19}, "the_kicked_atoms": {"about": "In r²SCAN, before the kick. Bonds are judged by distance, up to 1.25 times the covalent radii's sum, but none is counted between a compound's cations, and only one for an H on a non-metal. Bader's charges scatter by about 0.1 e between like atoms.", "kicked_mass_Da": 19.0, "depth_of_the_F_under_the_highest_atom_Å": 0.0, "bonds_to_the_rest_Å": {"F–Al": [1.65]}, "Bader_charges_e": {"the_kicked_F": -0.85, "mean_of_the_atoms_that_hold_it": {"Al": 2.48}}, "the_slab's_gap_on_these_k_points_eV": 4.74}, "frozen_removal_energy": {"about": "The energy to take the kicked atoms far away with every atom frozen, theirs and the slab's, as single points on the r²SCAN structure. The slab and the free atoms are each neutral, and each the lowest that a few starting spins led to. The other methods start from r²SCAN's electronic states, and only rVV10 has long-range dispersion. Nothing relaxes, so it's more than a desorption energy.", "eV": {"r²SCAN": 7.04, "r²SCAN+rVV10": 7.06, "PBEsol": 7.25, "RPBE": 6.77, "HSE06": 6.87}, "the_methods": "agree that it costs energy", "spread_eV": 0.49, "spread_%_of_r²SCAN's": 6.9, "moments_in_r²SCAN_μB": {"free F": 1, "the slab that is left": 1.0}}, "trials_in_r²SCAN": [{"kick_eV": 8.029, "outcome": "F comes clear, but would fall back", "after_fs": 76, "steps_calculated": 42, "highest_rise_Å": 3.32, "kinetic_energy_along_the_normal_eV": 0.47, "binding_that_remains_eV": 0.84, "spare_eV": -0.47, "gained_by_changes_of_spin_state_eV": 0.02, "drift_of_the_total_energy_%_of_the_kick": 1.1}, {"kick_eV": 8.471, "outcome": "F leaves", "after_fs": 65, "steps_calculated": 41, "highest_rise_Å": 3.35, "kinetic_energy_along_the_normal_eV": 1.02, "binding_that_remains_eV": 0.77, "spare_eV": 0.17, "gained_by_changes_of_spin_state_eV": 0.01, "drift_of_the_total_energy_%_of_the_kick": 1.0}, {"kick_eV": 10.15, "outcome": "F leaves", "after_fs": 46, "steps_calculated": 39, "highest_rise_Å": 3.27, "kinetic_energy_along_the_normal_eV": 3.05, "binding_that_remains_eV": 0.71, "spare_eV": 2.26, "gained_by_changes_of_spin_state_eV": 0.01, "drift_of_the_total_energy_%_of_the_kick": 0.8}], "the_slowest_flight_that_left": {"about": "In r²SCAN, after the kick of 8.471 eV. The rise, the kinetic energy and the pull are along the normal, for the centre of mass of the kicked atoms with any ligands that hung on them, less any that have broken away. Their moment is that within the PAW spheres, which hold only part of it.", "columns": ["fs", "rise_Å", "kinetic_energy_eV", "the_cell's_potential_energy_eV", "pull_back_eV_per_Å", "moment_μB"], "rows": [[6.0, 0.54, 6.91, 1.52, 4.13, 0.0], [12.91, 1.07, 4.84, 3.35, 3.52, 0.0], [19.71, 1.5, 3.43, 4.55, 2.88, 0.0], [29.48, 2.02, 2.24, 5.67, 1.78, 0.34], [41.2, 2.53, 1.54, 6.39, 1.03, 0.47], [54.76, 3.02, 1.16, 6.85, 0.55, 0.53]], "hardest_pull_eV_per_Å": 4.13, "at_a_rise_of_Å": 0.54, "as_F_comes_clear": {"angle_from_the_normal_deg": 24, "kinetic_energy_of_its_sideways_motion_eV": 0.21, "kinetic_energy_of_the_slab_eV": 0.28, "largest_move_of_an_atom_of_the_slab_Å": 0.45}}, "least_energy_of_a_particle_that_could_give_the_kick": {"about": "By the kinematics of one elastic head-on collision, from the r²SCAN threshold. They hold only for one direct hit from behind the atom, as by an electron that has crossed a thin foil, and aren't thresholds for a plasma's ions.", "an_ion_eV": {"He": 14.5, "Ne": 8.36, "Ar": 9.56, "Kr": 13.9, "Xe": 18.9}, "an_electron_keV": 67.8}, "tests_of_the_method": {"The frozen removal energy in r²SCAN on a shifted 2×2 mesh": {"eV": 7.05, "difference_eV": 0.01, "difference_%": 0.2}}, "structure": {"about": "In Å, with atoms counted from 0.", "cell": [[10.363, 0.0, 0.0], [-0.074, 10.699, 0.0], [0.0, 0.0, 25.4]], "symbols": ["Al", "Al", "O", "O", "O", "Al", "O", "Al", "O", "O", "O", "Al", "O", "O", "O", "Al", "O", "Al", "Al", "Al", "Al", "O", "O", "O", "O", "Al", "O", "O", "O", "Al", "O", "Al", "O", "Al", "Al", "O", "O", "O", "O", "Al", "O", "O", "Al", "O", "H", "H", "O", "H", "H", "O", "H", "H", "Al", "Al", "O", "O", "O", "O", "O", "Al", "O", "Al", "Al", "O", "O", "Al", "O", "Al", "O", "Al", "Al", "O", "Al", "O", "Al", "O", "O", "Al", "Al", "O", "Al", "O", "O", "O", "Al", "O", "Al", "Al", "O", "O", "Al", "Al", "O", "O", "O", "F", "F", "F", "F", "F", "F", "F", "F"], "positions": [[1.776, 5.05, 4.104], [1.059, 2.227, 4.485], [7.309, 9.059, 3.923], [9.895, 2.857, 3.856], [2.843, 6.349, 4.106], [8.641, 10.293, 4.097], [2.407, 3.369, 4.13], [9.449, 4.684, 4.081], [7.394, 1.112, 4.008], [9.609, 8.793, 4.656], [0.419, 4.942, 5.326], [3.141, 7.388, 5.432], [5.21, 2.731, 4.013], [3.776, 9.044, 5.201], [1.708, 0.529, 4.281], [8.071, 7.672, 4.858], [9.387, 0.712, 5.424], [8.473, 2.212, 4.85], [3.864, 3.176, 5.336], [5.698, 9.097, 4.78], [2.936, 10.63, 5.5], [1.593, 7.613, 6.329], [4.031, 1.361, 5.509], [7.882, 4.029, 4.639], [8.667, 6.339, 3.703], [10.305, 8.272, 6.16], [9.011, 7.104, 6.36], [6.329, 7.542, 5.528], [4.096, 6.629, 6.674], [0.954, 4.024, 6.782], [0.801, 2.328, 6.245], [0.226, 0.58, 6.739], [2.728, 4.054, 6.619], [5.694, 1.061, 4.626], [6.879, 4.149, 6.114], [1.936, 10.629, 6.955], [9.971, 9.604, 7.252], [5.972, 10.427, 5.972], [5.134, 4.168, 6.174], [5.875, 6.843, 7.183], [7.274, 5.504, 7.122], [7.605, 2.534, 6.503], [4.009, 4.947, 7.604], [0.467, 5.129, 2.828], [0.559, 4.656, 2.0], [9.216, 6.821, 3.071], [5.081, 10.394, 3.52], [5.632, 10.403, 2.731], [5.85, 3.325, 3.611], [9.748, 10.666, 2.761], [9.607, 0.713, 2.198], [1.074, 0.032, 3.696], [8.891, 5.938, 7.686], [1.949, 7.225, 8.035], [10.119, 4.625, 7.927], [5.207, 5.763, 8.671], [2.472, 5.643, 8.563], [9.887, 1.321, 8.223], [0.261, 7.442, 8.69], [5.952, 10.183, 7.724], [2.327, 1.406, 9.437], [9.736, 4.351, 9.748], [2.55, 10.398, 8.685], [8.641, 5.891, 9.496], [2.71, 8.535, 8.901], [10.032, 9.144, 8.902], [6.325, 8.404, 8.232], [8.185, 1.786, 8.0], [0.599, 5.505, 10.536], [5.814, 2.834, 11.829], [0.463, 1.204, 9.764], [4.432, 10.56, 8.654], [5.068, 5.817, 10.424], [0.86, 10.187, 9.584], [3.581, 2.547, 9.855], [3.339, 4.043, 10.67], [8.795, 8.553, 10.0], [7.004, 8.412, 9.936], [2.828, 8.298, 10.676], [7.217, 0.479, 8.469], [8.932, 2.544, 12.015], [3.487, 6.651, 10.887], [9.433, 1.133, 10.956], [6.472, 6.938, 10.762], [2.317, 5.364, 10.32], [6.113, 4.517, 11.19], [4.944, -0.034, 10.424], [7.846, 10.913, 11.475], [4.881, 1.727, 10.744], [6.495, 9.962, 10.719], [9.962, 7.014, 10.425], [7.644, 5.523, 11.054], [8.774, 4.119, 11.288], [7.282, 1.835, 12.006], [3.63, 9.714, 11.137], [8.88, 6.652, 11.841], [1.113, 7.953, 11.174], [9.795, 2.575, 13.418], [4.32, 3.224, 8.436], [5.055, 3.026, 13.286], [8.34, 9.924, 12.709], [8.274, 3.189, 9.05], [10.861, 3.005, 10.037]], "held_atoms": [0, 1, 2, 3, 4, 5, 6, 7, 8, 9, 10, 11, 12, 13, 14, 15, 16, 17, 18, 19, 20, 21, 22, 23, 24, 25, 26, 27, 28, 29, 30, 31, 32, 33, 34, 35, 36, 37, 38, 39, 40, 41, 42, 43, 44, 45, 46, 47, 48, 49, 50, 51], "kicked_atoms": [97], "direction_of_the_kick": [0, 0, 1], "moves_of_over_0.2_Å_by_the_end_of_the_trial_at_8.471_eV": {"Al 80": [-0.03, 0.04, 0.39], "O 82": [0.19, 0.1, 0.4], "O 92": [0.08, -0.01, 0.27], "O 93": [0.01, -0.02, 0.24], "F 97": [-0.75, 0.01, 3.35]}}, "run_times": ["r²SCAN relaxation in VASP (103 atoms): 289 s on 32 vCPUs (Intel Xeon).", "single point in VASP (r²SCAN), 7 runs (102 to 103 atoms): 47 to 332 s each on 32 vCPUs (AMD EPYC, Intel Xeon).", "single points of a free atom or molecule in VASP, in several spin states (r²SCAN) (1 atoms): 45 s on 16 vCPUs (AMD EPYC).", "a leg of a r²SCAN trajectory in VASP, 3 runs (103 atoms): 2,237 to 3,755 s each on 32 vCPUs (AMD EPYC).", "single points in VASP (r²SCAN, r²SCAN+rVV10, PBEsol, RPBE), 2 runs (102 to 103 atoms): 62 to 194 s each on 32 vCPUs (AMD EPYC, Intel Xeon).", "single points of a free atom or molecule in VASP, in several spin states (r²SCAN, r²SCAN+rVV10, PBEsol, RPBE) (1 atoms): 59 s on 16 vCPUs (AMD EPYC).", "r²SCAN single point in VASP, with Bader's charges by critic2 (103 atoms): 87 s on 32 vCPUs (AMD EPYC).", "single points in VASP (r²SCAN, HSE06), 2 runs (102 to 103 atoms): 308 to 565 s each on 32 vCPUs (Intel Xeon).", "single points of a free atom or molecule in VASP, in several spin states (r²SCAN, HSE06) (1 atoms): 47 s on 16 vCPUs (AMD EPYC)."]}